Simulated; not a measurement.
{"formula": "Cu2FeScO4", "space_group": "P-3m1", "property": "relaxed structure and formation energy", "method": {"name": "r²SCAN+U (U = 2.5 eV on Fe)", "program": "dft", "known_error": "On oxides and halides with a U in our tests, it missed measured formation enthalpies by 0.03 eV per atom and volumes by 1% on average. Its competing phases and elements may have used any of our builds. Put on one zero, their energies agreed within 0.13 meV per atom in nine of ten, but about one magnetic run in fifty ended in another state."}, "notes": ["A learned potential took the relaxation's first steps, and DFT finished it. No distortion of lower symmetry was looked for, except any that an order of spins or orbitals brings, so the crystal may be unstable against one.", "The hull is built from a list of measured and predicted phases of these elements, in the same method. Most of those were relaxed by a learned potential and then loosely by DFT, which in a few left the potential's cell as it was.", "The energies of the metals with a U, and of O₂, F₂ and Cl₂, each have a shift that is fitted to measured formation enthalpies.", "A label such as O1 counts that element's sites, in the structure's order.", "The formation energy is relative to fcc Cu, Fe's fitted energy, hcp Sc (ferromagnetic in r²SCAN, unlike the real metal; the moments lower that metal by about 40 meV per Sc atom) and O₂'s fitted energy.", "Our list of phases has no other structure of this formula, so none was compared.", "r²SCAN binds monovalent Cu in oxides too weakly against divalent Cu and the metal, by about 0.1 eV for each Cu atom in our test against measurement. So it makes Cu₂O unstable against CuO and Cu, though the real one is stable.", "Its gap is called direct or indirect in the zone of the magnetic cell, which is 4 times as large as the crystal's primitive cell and folds its bands.", "In our tests on oxides, the gap in r²SCAN with a U missed measured ones by 0.5 eV on average, and was about as often too wide as too narrow.", "r²SCAN+U can choose the wrong magnetic order, or give one to a crystal that really has none."], "caution": "Some of these results are doubtful; see the notes after them.", "structure": {"cell": {"a": 3.137, "c": 11.36}, "sites": [["Cu", "2d", "1/3", "2/3", 0.2467], ["Fe", "1a", 0, 0, 0], ["Sc", "1b", 0, 0, 0.5], ["O", "2d", "1/3", "2/3", 0.0865], ["O", "2d", "1/3", "2/3", 0.4075]], "relaxed_in": "r²SCAN+U (U = 2.5 eV on Fe)", "before_relaxation": {"source": "a calculated one from the Open Quantum Materials Database", "space_group": "P-3m1", "cell": {"a": 3.109, "c": 11.433}, "sites": [["Cu", "2d", "1/3", "2/3", 0.2469], ["Fe", "1a", 0, 0, 0], ["Sc", "1b", 0, 0, 0.5], ["O", "2d", "1/3", "2/3", 0.0877], ["O", "2d", "1/3", "2/3", 0.4066]]}}, "values": {"formation_energy_eV_per_atom": -1.951, "energy_above_hull_meV_per_atom": 26, "band_gap_eV": 1.24, "gap_is_direct": true, "least_direct_gap_eV": 1.24, "density_g_per_cm3": 5.01, "volume_Å3_per_atom": 12.1, "magnetic_order": "antiferromagnetic", "kind_of_order_is_decided_in_this_method": true, "net_moment_μB_per_formula_unit": 0.0, "dimensions_of_bonding": 3, "is_polar": false, "nearest_neighbours_Å": {"Cu–O": 1.82, "Fe–O": 2.06, "Sc–O": 2.09}, "neighbours": {"Cu": "2 O at 1.82 and 1.83 Å (180° apart)", "Fe": "6 O at 2.06 Å [FeO₆ octahedron, angles 81 to 99°]", "Sc": "6 O at 2.09 Å [ScO₆ octahedron, angles 83 to 97°]", "O1": "1 Cu at 1.82 Å and 3 Fe at 2.06 Å", "O2": "1 Cu at 1.83 Å and 3 Sc at 2.09 Å"}, "shortest_distances_of_other_pairs_Å": {"Cu–Cu": 3.14, "Fe–Fe": 3.14, "Sc–Sc": 3.14, "Cu–Fe": 3.34, "Cu–Sc": 3.4}, "lowest_mixture_of_other_formulas": [{"formula": "Fe2O3", "space_group": "R-3c", "share_of_atoms": 0.312, "formation_energy_eV_per_atom": -1.703, "structure_is_from": "the Materials Project"}, {"formula": "Sc2O3", "space_group": "Ia-3", "share_of_atoms": 0.312, "formation_energy_eV_per_atom": -3.946, "structure_is_from": "the Materials Project"}, {"formula": "CuO", "space_group": "C2/c", "share_of_atoms": 0.25, "formation_energy_eV_per_atom": -0.845, "structure_is_from": "the Materials Project"}, {"formula": "Cu", "share_of_atoms": 0.125}], "energy_above_that_mixture_meV_per_atom": 26}, "notes_on_the_results": {"notes": ["Through its 6 O, Fe shares edges with 6 Fe. Through its 6 O, Sc shares edges with 6 Sc. That count leaves out Cu.", "In its magnetic order, a distortion shifts atoms by up to 0.01 Å, which is averaged out in the structure that is given.", "Occupations of the d shells' natural orbitals, out of 1 for each spin, with U = 2.5 eV on Fe: Fe, majority 1.00 × 3, 0.99 × 2 and minority 0.28, 0.27, 0.08 × 2, 0.07."]}, "run_times": {"relaxation_and_ground_state": ["The learned potential PET-OMat, first guess at the structure, which DFT may not use (8 atoms): 6 s on 4 vCPUs (AMD EPYC).", "r²SCAN+U single point, 9 runs (spin-polarised): from 6 s (8 atoms, 144 k-points, light settings) to 16 s (8 atoms, 576 k-points) on 4 vCPUs (AMD EPYC), summing to 93 s.", "r²SCAN+U single point, 8 runs (spin-polarised): from 14 s (32 atoms, 36 k-points, light settings) to 50 s (32 atoms, 144 k-points) on 16 vCPUs (AMD EPYC), summing to 3.0 min.", "r²SCAN+U relaxation (8 atoms, 144 k-points, spin-polarised, 5 steps): 11 s on 4 vCPUs (AMD EPYC).", "r²SCAN+U relaxation, 3 runs (spin-polarised): from 13 s (16 atoms, 48 k-points, 5 steps) to 21 s (32 atoms, 25 k-points, 4 steps) on 16 vCPUs (AMD EPYC), summing to 50 s.", "r²SCAN+U single point (8 atoms, 144 k-points, light settings): 8 s on 4 vCPUs (AMD EPYC).", "r²SCAN+U single point with band energies, 2 runs (32 atoms, 144 k-points, spin-polarised): 59 s (bands at 39 k-points) and 62 s (bands at 56 k-points) on 16 vCPUs (AMD EPYC).", "Together these used 1.7 vCPU-hours."]}}